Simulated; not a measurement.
{"formula": "Ba2Sc2O5", "space_group": "Ima2", "property": "large polarons", "method": {"name": "r²SCAN, by Fröhlich's model and Feynman's solution of it, from the band masses, the Born charges and the vibrations at Γ", "program": "dft", "known_error": "In our tests on six simple semiconductors and halides, the electrons' coupling lay within 20% of the value that follows from measurements in five (listed by Devreese, arXiv:cond-mat/0004497) and was half of it in CuCl (whose measured phonon we took from memory), and holes, edges of d or f bands and compounds of Pb, Bi or Po weren't tested."}, "notes": ["Masses are in electron masses, at the polar phonons' energy from each band edge, and α is the Fröhlich coupling. The model leaves out short-range forces, which can trap a carrier whatever its α.", "The remaining notes are on the crystal's structure and ground state.", "The gap in r²SCAN is typically 20 to 30% too narrow, by our tests."], "caution": "The crystal's structure or ground state is in some doubt; see the notes after the results.", "values": {"electron_frohlich_coupling": 2.61, "electron_polaron_binding_meV": 170, "electron_polaron_mass_m_e": 1.4, "hole_frohlich_coupling": 3.62, "hole_polaron_binding_meV": 242, "hole_polaron_mass_m_e": null, "mean_longitudinal_polar_phonon_meV": 63}, "structure": {"cell": {"a": 16.311, "b": 6.064, "c": 5.935}, "sites": [["Ba", "8c", 0.109, 0.0136, 0], ["Sc", "4a", 0, 0, 0.497], ["Sc", "4b", 0.25, 0.5676, 0.0267], ["O", "4b", 0.25, 0.6573, 0.3466], ["O", "8c", 0.0076, 0.7469, 0.2489], ["O", "8c", 0.1372, 0.0493, 0.4856]], "relaxed_in": "r²SCAN", "starting_structure": "a calculated one from the Alexandria database"}, "ground_state": {"method": "r²SCAN", "program": "dft", "energy_above_hull_meV_per_atom": 33, "magnetic_order": "none"}, "notes_on_the_results": {"notes": ["ε∞ is 3.98 and ε₀ is 18.3, and 1/ε∞ − 1/ε₀, as a mean over directions, is 0.197. The longitudinal polar modes that screen most lie between 47 and 84 meV.", "Electrons, at Γ: the conductivity mass is 0.82, and α uses ⟨√m⟩² = 0.79. Summed over the polar modes, α is 2.61, and with a mean phonon of 63 meV the length √(ħ/2mω) is 8.8 Å. The polaron is bound by 170 meV, and its mass is 1.4.", "Holes, at Γ: the conductivity mass is 1.3, and α uses ⟨√m⟩² = 1.6. Summed over the polar modes, α is 3.62, and with a mean phonon of 64 meV the length √(ħ/2mω) is 6.2 Å. The polaron is bound by 242 meV, and its mass is 4.4. With the band's anisotropy, the coupling adds to the polaron's mass, to first order, as α = 5.20 would in a round band. By direction and band, the masses run from about 0.45 to 25 or more, so one mass stands for them only roughly. Many carriers would lie further from the edge than the band was followed, so the conductivity mass and the polaron's mass are rough. The band is no ellipsoid, and by a rough estimate its warping could change the polaron's mass by over a fifth. So the polaron's mass counts as no value.", "Each band within 0.12 eV of an edge is calculated out to 0.4 Å⁻¹ from it, and interpolated smoothly between the calculated directions. The conductivity mass is from the carriers' mean squared speed in those bands, by Boltzmann's weights. Their kT is set to two fifths of the phonons' energy, so that a parabolic band's current would be carried at that energy.", "For the coupling and the range of masses, a band is taken as a parabola in each direction, which understates α and the polaron's mass where it flattens further out. Where it doesn't reach the phonons' energy, the parabola is fitted where it comes nearest to that, and is rough. In the coupling, a split-off band counts by its Boltzmann factor at 300 K, or is left out if it's over 0.04 eV away and flat in some direction. A polaron's mass is the conductivity mass times the factor that Feynman's whole solution gives for the ellipsoid that best fits its band.", "The remaining notes are on the crystal's structure and ground state.", "Another structure of this formula, one from the Materials Project in space group Pbam, lies 15 meV per atom below the crystal."]}, "run_times": {"this_property": ["r²SCAN DFPT Γ-point phonons, permittivity and Born charges with their ground state (18 atoms, 32 k-points, further k-points of its own for the field's response): 61 s on 16 vCPUs (Intel Xeon).", "r²SCAN single point with band energies (18 atoms, 32 k-points, bands at 56 k-points): 12 s on 16 vCPUs (AMD EPYC).", "r²SCAN single point with band energies (18 atoms, 32 k-points, bands at 15 k-points): 15 s on 4 vCPUs (AMD EPYC).", "r²SCAN single point with band energies (18 atoms, 32 k-points, bands at 169 k-points): 3.7 min on 4 vCPUs (Intel Xeon).", "Together these used 35 vCPU-minutes."]}}